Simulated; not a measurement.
{"material": "amorphous SiO₂/largely crystalline HfO₂ with an oxide layer of 75% Zr and 25% Ga", "family": "dipole layers between amorphous silica and largely crystalline hafnia", "design": {"dopant": "Ga", "codopant": "Zr", "share": 75}, "added_cations_1e14_per_cm2": {"Ga": 1.81, "Zr": 5.44}, "method": "Learned potentials made this structure. NEP89 quenched the two films, and PET-MAD relaxed them, and then, with every mass set to 25 u, melted the middle of the stack at 5000 K, held it at 3200 K for 4.5 ps, cooled it to 1400 K in 9 ps and then to 100 K, and relaxed it. r²SCAN at 500 eV (PAW, Γ point, dipole correction) then relaxed it for up to 12 steps, towards 0.12 eV/Å. Atoms tagged 0 stayed where the potentials put them, and those tagged 2 moved as one body. The undoped stacks' and crystalline oxides' values were calculated beforehand in the DFT code, with the same PAW files. A threshold shift is the vacuum step of a blank, which is the same stack with a layer of HfO₂, less this stack's.", "check_against_measurements": "This method missed its check: for six elements, differences between mean shifts were 0.32 V off, where 0.25 was allowed and predicting no change gives 0.44. That supports a large change's direction, and not its size. The other quantities are unchecked. No measured shift was compared for Ga. No measured shift was compared for Zr.", "limits": "There is no silicon channel, gate metal or fixed charge, and the layer was put at the interface by hand. The potentials have no explicit long-range electrostatics. PET-MAD's energies favour large dipoles more than r²SCAN's do, so it probably exaggerates differences between layers. The slab's free faces can set its gap. The melt's height is fixed by an assumed volume for each oxide, which the added thickness mostly repeats.", "note": "This is one small glass. Its step scatters from glass to glass by 0.6 to 1.2 V, depending on the layer, so only the mean of many is a prediction. A state's shares are as the DFT code divides it among the atoms, and another division would give other shares.", "zero_of_the_shifts": "The blank only adds HfO₂ to HfO₂, which should shift nothing, yet its vacuum step lies 0.26 ± 0.05 V from that of the stack with no layer, for an unknown cause. So the zero of these shifts is unsure by about that much, and those from the blank were mostly more negative than the measured ones. This layer's mean shift is negative from the blank and positive from the stack with no layer, so the calculation doesn't show which way it moves a threshold.", "threshold_shift_of_all_cells_V": {"mean": -0.152, "standard_error": 0.068, "cells": 128, "mean_from_the_stack_with_no_layer": 0.113}, "r2SCAN": {"vacuum_step_hafnia_less_silica_eV": -1.306, "slab_gap_eV": 3.95, "highest_filled_state_shares": {"O": 0.93, "Si": 0.0, "Hf": 0.06, "Ga": 0.0, "Zr": 0.02}, "lowest_empty_state_shares": {"O": 0.33, "Si": 0.0, "Hf": 0.1, "Ga": 0.0, "Zr": 0.57}, "threshold_shift_V": 0.135, "largest_force_left_eV_per_angstrom": 0.078, "dopants": {"Ga": {"effective_coordination_number": 4.32, "oxygen_bond_angstrom": 1.884, "share_of_its_oxygens_on_Si": 0.33, "share_of_its_oxygens_on_Hf": 0.67}, "Zr": {"effective_coordination_number": 5.17, "oxygen_bond_angstrom": 2.084, "share_of_its_oxygens_on_Si": 0.22, "share_of_its_oxygens_on_Hf": 0.7}}, "Si_O_Si_bridges": 42, "oxygens_on_one_Si": 12, "O_O_bonds": 0}, "structure_from_the_learned_potentials": {"cell_angstrom": [10.5, 10.5, 29.0], "elements": "O O O O O Si Si O O O O O O O Si O O Si O O O Si Si Si Si O O Si O O O Si O Si O O O O O O O Si O O O Si O Si O O Si Si O O Si O Si O O Si Si O O O Si O Si O O Si O Si Hf Hf Hf Hf Hf O O O O Hf O O Hf O Hf Hf Hf O O O O Hf O Hf O O O O O O O O O O O O O O O Hf Hf O Hf O Hf O O O Hf O Hf O O O O Hf O Hf O Hf Hf Hf O O O O O O O O O Hf Ga O O O O O Zr O Zr Zr O O O O O O Zr O O Zr O Ga Zr", "tags": "11101111001111100001111010001011000001101101100001000001001011000110000121212121212221212211122211122221221121121221221211112211111121221221221111111111111111111111111", "positions_angstrom": [[3.595, 8.37, 13.258], [2.608, 8.148, 10.686], [2.057, 4.759, 10.08], [6.349, 4.383, 5.743], [6.875, 8.934, 9.345], [3.486, 7.497, 11.907], [1.398, 5.371, 11.453], [5.035, 7.246, 11.382], [3.03, 7.819, 6.095], [0.044, 4.913, 8.474], [10.382, 0.382, 9.783], [5.908, 9.144, 14.629], [6.518, 2.853, 9.964], [7.782, 6.894, 11.366], [3.82, 0.826, 10.797], [4.617, 9.996, 6.264], [5.6, 1.878, 5.749], [1.66, 4.864, 8.53], [2.139, 3.711, 7.498], [2.601, 6.162, 12.207], [6.834, 9.539, 12.144], [6.567, 3.377, 11.493], [2.503, 9.116, 9.395], [7.954, 4.515, 6.007], [6.264, 6.331, 10.841], [3.749, 8.804, 8.444], [10.024, 2.492, 7.429], [2.183, 3.877, 5.877], [5.909, 4.862, 11.399], [4.959, 3.397, 7.823], [3.634, 0.888, 12.392], [9.426, 7.408, 11.172], [3.728, 3.622, 5.447], [8.817, 10.15, 6.143], [9.662, 0.844, 5.412], [1.021, 2.878, 5.281], [1.15, 9.013, 8.442], [7.986, 3.658, 12.245], [6.392, 6.398, 9.23], [2.187, 6.271, 7.935], [0.06, 6.268, 11.058], [6.122, 5.89, 15.258], [5.723, 0.973, 8.222], [9.538, 8.378, 9.882], [2.622, 0.107, 10.0], [6.803, 7.678, 8.294], [1.872, 5.429, 5.468], [10.202, 9.527, 8.926], [5.679, 7.827, 7.125], [0.44, 10.276, 15.972], [5.149, 3.364, 6.195], [10.038, 2.383, 5.801], [9.385, 9.998, 7.645], [8.171, 4.303, 7.623], [5.798, 0.552, 6.64], [4.042, 2.229, 10.0], [9.48, 3.697, 8.371], [8.848, 3.365, 5.261], [9.878, 1.674, 11.971], [4.233, 8.568, 6.93], [6.742, 10.014, 10.573], [9.271, 2.903, 9.776], [7.244, 10.468, 6.26], [8.555, 5.945, 5.491], [9.135, 7.288, 6.21], [6.89, 6.418, 13.935], [5.313, 2.361, 9.0], [8.223, 7.359, 7.569], [0.26, 7.228, 6.388], [1.817, 6.752, 6.423], [8.934, 8.699, 5.409], [9.346, 1.395, 10.489], [0.976, 1.309, 23.303], [10.472, 7.986, 15.974], [3.57, 3.06, 22.218], [5.008, 8.339, 19.483], [8.818, 6.559, 22.194], [4.098, 3.068, 20.118], [2.454, 4.808, 21.922], [7.229, 8.441, 18.423], [7.699, 4.81, 21.91], [4.928, 4.949, 19.554], [4.941, 3.064, 23.691], [7.383, 10.054, 23.728], [6.235, 1.308, 23.314], [4.847, 8.607, 17.278], [3.571, 6.561, 22.215], [7.651, 8.169, 13.376], [8.816, 10.059, 22.194], [2.127, 3.057, 23.739], [1.946, 8.007, 15.899], [6.2, 6.644, 19.697], [6.057, 10.101, 19.907], [6.236, 4.809, 23.311], [10.185, 3.059, 23.67], [0.98, 4.807, 23.305], [9.042, 3.062, 20.074], [8.558, 8.484, 15.168], [6.066, 4.263, 15.303], [4.98, 1.316, 21.732], [4.981, 8.31, 21.731], [7.384, 6.559, 23.726], [2.126, 6.56, 23.731], [1.119, 3.118, 19.405], [7.7, 8.309, 21.907], [10.228, 1.313, 21.713], [6.886, 4.519, 18.796], [1.12, 6.592, 19.54], [10.228, 8.313, 21.715], [3.507, 10.429, 15.115], [3.017, 2.653, 15.445], [6.237, 8.307, 23.31], [3.741, 8.286, 15.304], [7.384, 3.06, 23.728], [0.979, 8.31, 23.302], [3.818, 6.634, 20.022], [3.569, 10.062, 22.214], [4.94, 10.062, 23.686], [3.672, 9.978, 20.052], [2.125, 10.06, 23.735], [7.672, 10.444, 18.841], [9.476, 4.85, 18.029], [0.136, 1.419, 19.69], [9.112, 9.962, 20.121], [10.186, 6.56, 23.669], [4.94, 6.561, 23.691], [7.014, 6.525, 16.534], [0.184, 8.36, 19.618], [4.35, 4.443, 17.722], [6.771, 8.651, 16.424], [7.648, 10.409, 16.81], [0.16, 4.872, 19.692], [8.817, 3.06, 22.195], [4.69, 1.195, 19.567], [2.452, 1.312, 21.92], [10.228, 4.808, 21.717], [9.236, 1.31, 18.241], [2.455, 8.313, 21.921], [4.978, 4.814, 21.732], [3.712, 1.426, 17.671], [10.184, 10.065, 23.668], [7.699, 1.309, 21.916], [0.498, 2.397, 16.303], [9.994, 4.171, 16.126], [7.951, 3.033, 18.485], [5.992, 2.344, 12.647], [5.216, 0.023, 10.569], [0.88, 4.218, 12.416], [1.025, 10.175, 19.229], [5.721, 1.671, 15.139], [2.213, 1.056, 16.26], [9.499, 8.158, 12.595], [5.022, 0.414, 13.746], [7.344, 2.834, 14.28], [7.896, 0.639, 10.394], [9.819, 8.029, 17.827], [10.401, 6.047, 15.676], [6.523, 1.757, 18.689], [8.33, 1.149, 14.414], [4.653, 6.515, 15.348], [9.323, 0.985, 16.103], [9.099, 6.563, 20.093], [9.283, 3.732, 14.324], [7.826, 6.353, 18.556], [8.274, 2.991, 16.532], [9.835, 3.366, 12.575], [4.628, 2.992, 16.454]]}, "structure_after_r2SCAN": {"cell_angstrom": [10.5, 10.5, 29.0], "elements": "O O O O O Si Si O O O O O O O Si O O Si O O O Si Si Si Si O O Si O O O Si O Si O O O O O O O Si O O O Si O Si O O Si Si O O Si O Si O O Si Si O O O Si O Si O O Si O Si Hf Hf Hf Hf Hf O O O O Hf O O Hf O Hf Hf Hf O O O O Hf O Hf O O O O O O O O O O O O O O O Hf Hf O Hf O Hf O O O Hf O Hf O O O O Hf O Hf O Hf Hf Hf O O O O O O O O O Hf Ga O O O O O Zr O Zr Zr O O O O O O Zr O O Zr O Ga Zr", "tags": "11101111001111100001111010001011000001101101100001000001001011000110000121212121212221212211122211122221221121121221221211112211111121221221221111111111111111111111111", "positions_angstrom": [[3.535, 8.393, 13.203], [2.591, 8.097, 10.649], [2.082, 4.743, 10.066], [6.349, 4.383, 5.743], [6.856, 8.96, 9.298], [3.472, 7.484, 11.882], [1.416, 5.339, 11.439], [5.039, 7.272, 11.38], [3.03, 7.819, 6.095], [0.044, 4.913, 8.474], [10.385, 0.381, 9.78], [5.899, 9.229, 14.507], [6.493, 2.868, 9.946], [7.8, 6.881, 11.328], [3.798, 0.837, 10.792], [4.617, 9.996, 6.264], [5.6, 1.878, 5.749], [1.66, 4.864, 8.53], [2.139, 3.711, 7.498], [2.617, 6.13, 12.195], [6.941, 9.545, 12.04], [6.527, 3.402, 11.465], [2.498, 9.101, 9.39], [7.954, 4.515, 6.007], [6.259, 6.347, 10.837], [3.749, 8.804, 8.444], [10.024, 2.492, 7.429], [2.183, 3.877, 5.877], [5.874, 4.884, 11.382], [4.959, 3.397, 7.823], [3.59, 0.946, 12.375], [9.453, 7.381, 11.15], [3.728, 3.622, 5.447], [8.817, 10.15, 6.143], [9.662, 0.844, 5.412], [1.021, 2.878, 5.281], [1.15, 9.013, 8.442], [7.958, 3.673, 12.187], [6.382, 6.408, 9.228], [2.187, 6.271, 7.935], [0.074, 6.231, 11.037], [6.084, 5.956, 15.166], [5.723, 0.973, 8.222], [9.541, 8.371, 9.873], [2.616, 0.08, 10.012], [6.803, 7.678, 8.294], [1.872, 5.429, 5.468], [10.202, 9.527, 8.926], [5.679, 7.827, 7.125], [0.412, 10.328, 15.813], [5.149, 3.364, 6.195], [10.038, 2.383, 5.801], [9.385, 9.998, 7.645], [8.171, 4.303, 7.623], [5.798, 0.552, 6.64], [4.011, 2.22, 9.966], [9.48, 3.697, 8.371], [8.848, 3.365, 5.261], [9.831, 1.658, 11.955], [4.233, 8.568, 6.93], [6.746, 10.047, 10.51], [9.282, 2.919, 9.78], [7.244, 10.468, 6.26], [8.555, 5.945, 5.491], [9.135, 7.288, 6.21], [6.874, 6.454, 13.846], [5.295, 2.357, 8.99], [8.223, 7.359, 7.569], [0.26, 7.228, 6.388], [1.817, 6.752, 6.423], [8.934, 8.699, 5.409], [9.337, 1.396, 10.461], [1.012, 1.358, 23.147], [10.473, 8.039, 15.838], [3.606, 3.109, 22.062], [5.015, 8.39, 19.343], [8.855, 6.608, 22.038], [4.128, 3.122, 19.963], [2.49, 4.857, 21.766], [7.261, 8.505, 18.281], [7.735, 4.859, 21.754], [4.943, 5.011, 19.402], [4.977, 3.113, 23.535], [7.419, 10.103, 23.572], [6.271, 1.357, 23.158], [4.847, 8.677, 17.16], [3.607, 6.61, 22.059], [7.67, 8.188, 13.292], [8.853, 10.108, 22.038], [2.164, 3.106, 23.583], [1.947, 8.105, 15.885], [6.216, 6.703, 19.541], [6.069, 10.15, 19.765], [6.272, 4.858, 23.155], [10.221, 3.108, 23.514], [1.016, 4.856, 23.148], [9.048, 3.117, 19.919], [8.537, 8.532, 15.085], [6.021, 4.335, 15.225], [5.016, 1.365, 21.576], [5.017, 8.359, 21.575], [7.42, 6.609, 23.569], [2.162, 6.609, 23.575], [1.106, 3.149, 19.239], [7.736, 8.358, 21.751], [10.264, 1.362, 21.557], [6.88, 4.577, 18.631], [1.136, 6.621, 19.368], [10.264, 8.362, 21.559], [3.506, 10.485, 15.037], [2.984, 2.713, 15.328], [6.273, 8.356, 23.153], [3.721, 8.361, 15.24], [7.42, 3.11, 23.571], [1.016, 8.36, 23.146], [3.836, 6.695, 19.878], [3.605, 10.112, 22.058], [4.976, 10.112, 23.53], [3.687, 10.031, 19.901], [2.161, 10.109, 23.579], [7.679, 10.499, 18.712], [9.468, 4.911, 17.881], [0.139, 1.439, 19.527], [9.148, 10.028, 19.966], [10.222, 6.61, 23.513], [4.976, 6.61, 23.535], [6.977, 6.593, 16.426], [0.204, 8.384, 19.46], [4.291, 4.565, 17.588], [6.764, 8.728, 16.301], [7.624, 10.483, 16.684], [0.168, 4.911, 19.537], [8.853, 3.109, 22.039], [4.708, 1.251, 19.417], [2.488, 1.361, 21.764], [10.264, 4.857, 21.561], [9.232, 1.363, 18.089], [2.491, 8.362, 21.765], [5.014, 4.863, 21.576], [3.699, 1.503, 17.545], [10.22, 10.114, 23.512], [7.735, 1.358, 21.76], [0.483, 2.439, 16.157], [10.015, 4.228, 15.997], [7.952, 3.096, 18.337], [5.948, 2.385, 12.619], [5.216, 0.052, 10.607], [0.9, 4.156, 12.367], [1.03, 10.211, 19.02], [5.707, 1.761, 15.115], [2.183, 1.109, 16.141], [9.543, 8.118, 12.577], [5.021, 0.526, 13.708], [7.331, 2.931, 14.235], [7.88, 0.679, 10.287], [9.818, 8.047, 17.68], [10.442, 6.103, 15.544], [6.532, 1.819, 18.564], [8.282, 1.227, 14.298], [4.623, 6.588, 15.238], [9.303, 1.028, 15.963], [9.129, 6.616, 19.942], [9.268, 3.828, 14.218], [7.842, 6.417, 18.409], [8.269, 3.058, 16.391], [9.811, 3.374, 12.49], [4.572, 3.082, 16.356]]}, "run_times": ["melt and quench of 2 cells with the learned potential PET-MAD, 64 runs (167 atoms): 3,161 to 8,061 s each on 4 vCPUs (AMD EPYC).", "r²SCAN relaxation, 128 runs (167 atoms): 102 to 1,540 s each on 16 vCPUs (AMD EPYC, Intel Xeon).", "HSE06 single point, 4 runs (167 atoms): 429 to 644 s each on 16 vCPUs (AMD EPYC)."]}